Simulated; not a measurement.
{"series": "Capture at the levels of Ga_As–O_As in zinc-blende GaAs", "what_changes": "the charge", "about": "These values are gathered from the members' own records, and the series may have further members that aren't given here. A pair of members is compared in the methods that have both. The methods disagree on it if two put it in opposite orders, each by more than any stated margin, and it's otherwise too close to tell if one is within that margin. Signs are counted likewise. A percentage is null where the mean size is within the margin. Agreement between methods doesn't show that they're right.", "quantities": [{"quantity": "the level above the valence band, in eV", "methods_and_checks": ["DFT, in supercells of 120 to 224 sites, with the screened hybrid HSE06, r²SCAN with 1/ε∞ of exact exchange (DD-r²SCAN), the middle-range hybrid HISS and plain r²SCAN. Each has its own band edges and its own curves, along the line between the two charges' minima. A small v is a vacancy. HSE06's levels passed their lab check, missing 55 measured ones, mostly in Si, Ge and GaN, by 0.13 eV on average (10% of the gap), while HISS's and r²SCAN's failed it. HSE06's differences within a host missed by 0.14 eV, nearly their own mean size, its only three in oxides were about 0.4 eV too shallow, and no gate oxide or silicon nitride was checked."], "members": [{"member": "(+1/0)", "note": "Its own record has further notes.", "HSE06": 0.33, "DD-r²SCAN": 0.28, "r²SCAN": 0.13}, {"member": "(0/-1)", "HSE06": 0.5, "DD-r²SCAN": 0.5, "HISS": 0.61, "r²SCAN": 0.34}], "agreement": {"margin": 0.03, "all methods": {"on_each_member's_sign": {"agree": 2, "disagree": 0}, "on_each_pair's_order": {"disagree": 0}}, "DD-r²SCAN against HSE06": {"on_each_member's_sign": {"agree": 2, "disagree": 0}, "on_each_pair's_order": {"disagree": 0}, "mean_difference": -0.025, "mean_absolute_difference_as_percent_of_the_mean_size": 6.0, "mean_absolute_difference_in_changes_between_members_as_percent_of_their_mean_size": 29.4}, "r²SCAN against HSE06": {"on_each_member's_sign": {"agree": 2, "disagree": 0}, "on_each_pair's_order": {"disagree": 0}, "mean_absolute_difference_as_percent_of_the_mean_size": 43.4, "mean_absolute_difference_in_changes_between_members_as_percent_of_their_mean_size": 23.5}}}, {"quantity": "the mean of the two charges' relaxation energies, in eV", "methods_and_checks": ["DFT, in supercells of 120 to 224 sites, with the screened hybrid HSE06, r²SCAN with 1/ε∞ of exact exchange (DD-r²SCAN), the middle-range hybrid HISS and plain r²SCAN. Each has its own band edges and its own curves, along the line between the two charges' minima. A small v is a vacancy. These missed their lab check: 20 in HSE06, mostly in GaN, were too large by 0.17 eV on average (53% of their mean), as an offset and not a factor, though changes within a host were good to 28%."], "members": [{"member": "(+1/0)", "note": "Its own record has further notes."}, {"member": "(0/-1)", "DD-r²SCAN": 0.19, "HISS": 0.24, "r²SCAN": 0.15}]}, {"quantity": "the classical barrier to capturing an electron, in eV, where the level is in the gap and the curves give one under 2.5", "methods_and_checks": ["DFT, in supercells of 120 to 224 sites, with the screened hybrid HSE06, r²SCAN with 1/ε∞ of exact exchange (DD-r²SCAN), the middle-range hybrid HISS and plain r²SCAN. Each has its own band edges and its own curves, along the line between the two charges' minima. A small v is a vacancy. These missed their lab check: half of 16 in HSE06 were 0.12 to 2.3 eV where the measured activation energy is under 0.09, so a high one doesn't show that the real capture is slow."], "members": [{"member": "(+1/0)", "note": "Its own record has further notes. HSE06's rests on an extended curve."}, {"member": "(0/-1)", "note": "HISS's rests on an extended curve."}]}, {"quantity": "the classical barrier to capturing a hole, in eV, where the level is in the gap and the curves give one under 2.5", "methods_and_checks": ["DFT, in supercells of 120 to 224 sites, with the screened hybrid HSE06, r²SCAN with 1/ε∞ of exact exchange (DD-r²SCAN), the middle-range hybrid HISS and plain r²SCAN. Each has its own band edges and its own curves, along the line between the two charges' minima. A small v is a vacancy. These missed their lab check: half of 16 in HSE06 were 0.12 to 2.3 eV where the measured activation energy is under 0.09, so a high one doesn't show that the real capture is slow."], "members": [{"member": "(+1/0)", "note": "Its own record has further notes. HSE06's, DD-r²SCAN's and r²SCAN's rest on an extended curve.", "HSE06": 0.03, "DD-r²SCAN": 0.03, "r²SCAN": 0.0}, {"member": "(0/-1)", "note": "HSE06's, DD-r²SCAN's, HISS's and r²SCAN's rest on an extended curve."}]}]}